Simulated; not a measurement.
{"title": "Ge (adatom) + Ga (top layer) → Ge (top layer) + Ga (adatom), on GaN(11-20), with its path", "sort": "an adatom's exchange into the top layer", "process": "epitaxy on GaN from the vapour, or its doping, pretreatment or contamination", "equation": "Ge (adatom) + Ga (top layer) → Ge (top layer) + Ga (adatom)", "surface": "GaN(11-20): the unreconstructed a-plane. It is clean. Before the step it holds one adatom, in the lowest place that was found outside the top layer. The displaced atom ends wherever the lowest path that was found leaves it, which needn't be its own lowest place.", "series": [{"series": "an adatom's exchange into the top layer, as the dopant changes (its sublattice: cation sites; crystal: GaN; face: (11-20); cover: none)", "what_changes": "the dopant", "here": "Ge"}, {"series": "an adatom's exchange into the top layer, as the face changes (dopant: Ge; its sublattice: cation sites; crystal: GaN; cover: none)", "what_changes": "the face", "here": "(11-20)"}, {"series": "an adatom's exchange into the top layer, as the crystal changes (dopant: Ge; its sublattice: cation sites; face: (11-20); cover: none)", "what_changes": "the crystal", "here": "GaN"}], "method": {"slab": "The slab has 5 atomic layers, and was built at the bulk's r²SCAN+rVV10 lattice constants. Its lowest layer is held, as is the underside's ending of H. The top's reconstruction and cover were chosen, and weren't tested against others. For this record DFT relaxed all but the 32 held atoms of the slab's 97 (Ga₄₀GeN₄₀H₁₆), in a periodic cell of 11.01 by 10.35 Å at 90° (1.14 nm²) that is 22.5 Å high.", "dft": "Plane-wave PAW DFT in our DFT code, with a cutoff of 510 eV (around which the plane waves fade out), a 2×2 mesh of k-points shifted from Γ by 0.5 and 0.5 of a step, Gaussian smearing of 0.02 eV and a dipole correction. Structures were converged on r²SCAN+rVV10's own forces, to 0.03 eV/Å unless a doubt says otherwise, by our optimiser, in which a learned potential only chooses the next point. Each energy is then a single point with a search for lower electronic states, magnetic ones included. The values in HSE06-D3(BJ), rev-vdW-DF2, RPBE and ωB97M-V are such single points on r²SCAN+rVV10's structures, and not those methods' own minima or saddles. RPBE has no dispersion term, so can put a state that dispersion binds, as it does a large adsorbed molecule, far too high.", "search": "Paths were searched with the potential PET-MAD (PET-MAD-S 1.6, learned from r²SCAN without spin), with D3(BJ) added. It relaxed 32 chains of images to 8 given ends, and found 31 paths, repeats included. 3 of the lowest paths were then tried in DFT. The record gives one that runs downhill from the gas if there is one, and otherwise the lowest, preferring those without side reactions. Each saddle has a negative curvature in DFT, and was followed down on both sides. A lower path, or another reaction altogether, may exist.", "zero_point_terms": "They are harmonic, from the vibrations of 7 atoms at and around the reacting bonds, with all the others held. Each is for r²SCAN+rVV10's own states, and needn't suit a method whose value is between others.", "warnings": "The optimiser's points go through the program's interface for dynamics, which can warn of a trajectory's energy whenever the search jumps to an unrelated structure. A real change of electronic state at a given structure shows against its single point, and is then listed as a doubt."}, "known_errors": ["This sort of step hasn't been checked against measurements. Where 17 of our saddles' energies from the gas were set against experiments, mostly for small molecules on silicon and metals, r²SCAN+rVV10 was off by 0.38 eV on average (70% of their mean size), and too low in 16. On the same structures the error was 0.30 eV (55%) in rev-vdW-DF2, 0.28 eV (51%) in RPBE.", "In 94 random steps of this kind, a second search with two to four times the tries found a path more than 0.1 eV lower, or one with no barrier, in 6, where barriers averaged 1.0 eV. Six slower ones hadn't ended, and neither search can find a mechanism that wasn't among its routes.", "On our structures, mostly of non-metals, VASP's single points repeated 133 of r²SCAN+rVV10's barriers to 0.008 eV on average (1% of their mean size), and 159 reaction energies to 0.012 eV (1%). A finer k-mesh moved such values by under 0.01 eV on average (under 1%), and by 0.17 eV at most.", "Energies are electronic ones, extrapolated to no smearing, with no zero-point, thermal or entropy terms and no spin–orbit coupling. They hold for this slab and coverage, and the slab's size wasn't varied for this case."], "reacting_bonds": {"site_and_mechanism": "the Ge adatom takes a top Ga atom's place, and pushes it out onto the surface"}, "outcome": "Three saddles were found on the path.", "values": [{"quantity": "barrier", "definition": "The energy of saddle 3 less that of the surface before the step. It's the path's largest rise from a minimum to a later saddle. In rev-vdW-DF2 and RPBE, another of the path's saddles or minima gives a larger value, which is the one given.", "eV": {"r²SCAN+rVV10": 1.27, "HSE06-D3(BJ)": 1.32, "rev-vdW-DF2": 1.11, "RPBE": 1.07, "ωB97M-V": 1.32}, "agreement": "The slab's 4 methods with dispersion span 0.21 eV, or 17% of r²SCAN+rVV10's value.", "zero_point_term_to_add_eV": {"r²SCAN+rVV10": -0.03}}, {"quantity": "reverse barrier", "definition": "The energy of saddle 3 less that of the path's end. It's the largest such rise on the way back from the path's end. In rev-vdW-DF2 and RPBE, another of the path's saddles or minima gives a larger value, which is the one given.", "eV": {"r²SCAN+rVV10": 1.79, "HSE06-D3(BJ)": 1.88, "rev-vdW-DF2": 1.64, "RPBE": 1.59, "ωB97M-V": 1.88}, "agreement": "The slab's 4 methods with dispersion span 0.24 eV, or 13% of r²SCAN+rVV10's value.", "zero_point_term_to_add_eV": {"r²SCAN+rVV10": -0.04}}, {"quantity": "reaction energy", "definition": "The energy of the path's end less that of the surface before the step. It's negative where the step releases energy. The product is the minimum in which this path ends, and may not be the lowest.", "eV": {"r²SCAN+rVV10": -0.51, "HSE06-D3(BJ)": -0.56, "rev-vdW-DF2": -0.53, "RPBE": -0.52, "ωB97M-V": -0.56}, "agreement": "The slab's 4 methods with dispersion agree on the sign, and span 0.05 eV, or 10% of r²SCAN+rVV10's value. RPBE, without dispersion, has the same sign as r²SCAN+rVV10.", "zero_point_term_to_add_eV": {"r²SCAN+rVV10": 0.01}}], "rate_constants": {"about": "log₁₀ of rates in s⁻¹ over one saddle at one site, by harmonic transition-state theory. Each takes its method's energies, and r²SCAN+rVV10's quantum vibrations of the atoms that the zero-point terms cover, with those under 50 cm⁻¹ raised to that. The spread is that of the methods with dispersion. It isn't the whole error, since tunnelling, other paths, anharmonic motion and the other atoms' entropy are left out. None is given where a barrier is too low for the theory, or from a molecule that the method binds by under 3kT. They haven't been checked against measurements, and aren't rates of growth or etching.", "tables": [{"of": "From the surface before the step over saddle 3. In rev-vdW-DF2 and RPBE another saddle or minimum gives a larger rise, so there the step is probably slower.", "rates": [{"celsius": 700, "log10_per_second": {"r²SCAN+rVV10": 6.6, "HSE06-D3(BJ)": 6.4, "rev-vdW-DF2": 7.7, "RPBE": 7.8, "ωB97M-V": 6.3}, "spread_in_decades": 1.4}, {"celsius": 900, "log10_per_second": {"r²SCAN+rVV10": 7.7, "HSE06-D3(BJ)": 7.5, "rev-vdW-DF2": 8.6, "RPBE": 8.7, "ωB97M-V": 7.5}, "spread_in_decades": 1.1}, {"celsius": 1100, "log10_per_second": {"r²SCAN+rVV10": 8.5, "HSE06-D3(BJ)": 8.3, "rev-vdW-DF2": 9.3, "RPBE": 9.4, "ωB97M-V": 8.3}, "spread_in_decades": 1.0}]}, {"of": "Backwards from the path's end over saddle 3. In rev-vdW-DF2 and RPBE another saddle or minimum gives a larger rise, so there the step is probably slower.", "rates": [{"celsius": 700, "log10_per_second": {"r²SCAN+rVV10": 4.1, "HSE06-D3(BJ)": 3.6, "rev-vdW-DF2": 5.2, "RPBE": 5.4, "ωB97M-V": 3.6}, "spread_in_decades": 1.6}, {"celsius": 900, "log10_per_second": {"r²SCAN+rVV10": 5.7, "HSE06-D3(BJ)": 5.3, "rev-vdW-DF2": 6.6, "RPBE": 6.7, "ωB97M-V": 5.3}, "spread_in_decades": 1.3}, {"celsius": 1100, "log10_per_second": {"r²SCAN+rVV10": 6.8, "HSE06-D3(BJ)": 6.5, "rev-vdW-DF2": 7.6, "RPBE": 7.7, "ωB97M-V": 6.5}, "spread_in_decades": 1.1}]}]}, "notes": ["HSE06-D3(BJ)'s values are less sure, since the program warned of saddle 1 (dispersion reference change)."], "states": {"about": "All of these are r²SCAN+rVV10's, unless a key names another method. An atom's number is its place in the cell, and a bonded neighbour is any atom within about 1.3 times the sum of the covalent radii, which at a saddle can be a mere contact. Energies count from the surface before the step, with any arriving gas far away. An imaginary wavenumber is from DFT's curvature along a direction that the optimiser's model gave, so its size is a lower limit. A slab's gap and edges are those of the whole thin slab at its k-points, surface states and underside included, so they aren't the material's own. Those points omit Γ, so they can overstate even the slab's gap, and serve only to compare states. The dipole is the whole cell's, and is positive where its positive end is on top.", "in_order": [{"state": "the surface before the step", "is": "a minimum", "energy_eV": 0.0, "bonded_neighbours_Å": {"Ga9": "N11 1.88, N8 1.89, N23 1.99, Ge97 2.66", "Ge97": "N7 2.03, Ga13 2.62, Ga9 2.66"}, "bader_charges_e": {"Ga9": 1.42, "Ge97": 0.41}, "gap_eV": {"r²SCAN+rVV10": 1.42, "HSE06-D3(BJ)": 2.0}, "band_edges_from_the_vacuum_eV": {"r²SCAN+rVV10": {"highest_filled": -5.16, "lowest_empty": -3.74}, "HSE06-D3(BJ)": {"highest_filled": -5.36, "lowest_empty": -3.35}}, "dipole_e_Å": 0.2}, {"state": "the path's start", "is": "a minimum", "energy_eV": 0.0}, {"state": "saddle 1", "is": "a saddle", "energy_eV": 0.19, "imaginary_wavenumber_per_cm": 66, "bonded_neighbours_Å": {"Ga9": "N8 1.87, N11 1.94, N23 1.96, Ge97 2.51", "Ge97": "N11 2.25, Ga9 2.51, Ga13 2.63"}, "bader_charges_e": {"Ga9": 1.4, "Ge97": 0.38}, "gap_eV": {"r²SCAN+rVV10": 1.68, "HSE06-D3(BJ)": 2.27}, "dipole_e_Å": 0.2, "other_bonds_since_the_reactants": "N11–Ge97 formed, and N7–Ge97 parted"}, {"state": "intermediate 1", "is": "a minimum", "energy_eV": 0.17, "other_bonds_since_the_reactants": "N11–Ge97 formed, and N7–Ge97 parted"}, {"state": "saddle 2", "is": "a saddle", "energy_eV": 1.17, "imaginary_wavenumber_per_cm": 27, "bonded_neighbours_Å": {"Ga9": "N23 1.97, N8 2.12, N3 2.30, Ge97 2.37", "Ge97": "N11 1.90, N8 2.35, Ga9 2.37"}, "bader_charges_e": {"Ga9": 0.93, "Ge97": 0.71}, "gap_eV": {"r²SCAN+rVV10": 1.77, "HSE06-D3(BJ)": 2.33}, "dipole_e_Å": -0.01, "other_bonds_since_the_reactants": "N3–Ga9, N8–Ge97 and N11–Ge97 formed, and N7–Ge97, Ga9–N11 and Ga13–Ge97 parted"}, {"state": "intermediate 2", "is": "a minimum", "energy_eV": 1.15, "other_bonds_since_the_reactants": "N3–Ga9, N8–Ge97 and N11–Ge97 formed, and N7–Ge97, N8–Ga9, Ga9–N11 and Ga13–Ge97 parted"}, {"state": "saddle 3", "is": "a saddle", "energy_eV": 1.27, "imaginary_wavenumber_per_cm": 83, "bonded_neighbours_Å": {"Ga9": "N3 2.27, N23 2.36, Ge97 2.60, Ga5 3.07", "Ge97": "N11 1.88, N8 1.90, Ga9 2.60"}, "bader_charges_e": {"Ga9": 0.67, "Ge97": 1.0}, "gap_eV": {"r²SCAN+rVV10": 1.35, "HSE06-D3(BJ)": 1.83}, "dipole_e_Å": 0.07, "other_bonds_since_the_reactants": "N3–Ga9, Ga5–Ga9, N8–Ge97 and N11–Ge97 formed, and N7–Ge97, N8–Ga9, Ga9–N11 and Ga13–Ge97 parted"}, {"state": "the path's end", "is": "a minimum", "energy_eV": -0.51, "bonded_neighbours_Å": {"Ga9": "N3 2.12, Ge97 2.64, Ga5 2.64", "Ge97": "N11 1.86, N8 1.89, N23 2.01, Ga9 2.64"}, "bader_charges_e": {"Ga9": 0.5, "Ge97": 1.31}, "gap_eV": {"r²SCAN+rVV10": 1.97, "HSE06-D3(BJ)": 2.52}, "dipole_e_Å": 0.17, "other_bonds_since_the_reactants": "N3–Ga9, Ga5–Ga9, N8–Ge97, N11–Ge97 and N23–Ge97 formed, and N7–Ge97, N8–Ga9, Ga9–N11, Ga9–N23 and Ga13–Ge97 parted"}]}, "structures": {"about": "Positions in Å of the reacting groups and the atoms that hold them, with the vacuum along +z. The slab is periodic in its plane, so two bonded atoms may be printed a cell apart. The minima and saddles are r²SCAN+rVV10's.", "the path's start": "N3 0.95 1.94 13.64; Ga5 4.70 2.73 13.45; N7 4.51 4.61 13.67; N8 -0.85 4.56 13.66; Ga9 0.90 5.25 13.64; N11 0.96 7.13 13.60; Ga13 4.60 7.80 13.74; N23 1.83 4.54 12.03; Ge97 3.26 5.79 14.75", "saddle 1": "N3 0.94 1.96 13.63; Ga5 4.70 2.77 13.45; N7 4.47 4.62 13.65; N8 -0.90 4.54 13.67; Ga9 0.86 5.16 13.61; N11 1.08 7.09 13.61; Ga13 4.59 7.84 13.69; N23 1.82 4.54 12.02; Ge97 2.80 6.24 14.78", "saddle 2": "N3 0.93 2.10 13.59; Ga5 4.77 2.73 13.43; N7 4.60 4.54 13.63; N8 -0.82 4.57 13.66; Ga9 1.28 4.35 13.89; N11 0.83 7.28 13.76; Ga13 4.76 7.90 13.46; N23 1.90 4.48 12.03; Ge97 0.23 6.09 15.11", "saddle 3": "N3 0.96 2.05 13.60; Ga5 4.78 2.71 13.42; N7 4.59 4.54 13.61; N8 -0.98 4.64 13.70; Ga9 2.10 3.87 14.36; N11 0.78 7.15 13.73; Ga13 4.76 7.91 13.45; N23 1.90 4.48 12.08; Ge97 0.25 5.66 14.74", "the path's end": "N3 0.96 1.98 13.66; Ga5 4.62 2.70 13.66; N7 4.59 4.57 13.59; N8 -0.82 4.58 13.59; Ga9 2.30 3.13 14.84; N11 0.93 7.00 13.62; Ga13 4.77 7.89 13.44; N23 1.82 4.57 12.06; Ge97 0.97 5.15 13.79"}, "run_times": ["relaxations with the learned potential PET-MAD and D3(BJ), 5 runs (97 atoms): 32 to 160 s each on 8 vCPUs (AMD EPYC, Intel Xeon).", "r²SCAN+rVV10 relaxation in our DFT code, with the learned potential PET-MAD choosing the steps, 5 runs (97 atoms): 52 to 94 s each on 16 vCPUs (AMD EPYC).", "r²SCAN+rVV10 single point in our DFT code, with a search for lower electronic states, 12 runs (97 atoms): 90 to 212 s each on 16 vCPUs (AMD EPYC, Intel Xeon).", "search for the step's paths with the learned potential PET-MAD and D3(BJ) (97 atoms): 4,557 s on 16 vCPUs (AMD EPYC).", "r²SCAN+rVV10 search for saddles and their ends in our DFT code, with the learned potential PET-MAD choosing the steps (97 atoms): 2,756 s on 16 vCPUs (AMD EPYC).", "rev-vdW-DF2 single point in our DFT code, with a search for lower electronic states (97 atoms): 54 s on 16 vCPUs (AMD EPYC).", "RPBE single point in our DFT code, with a search for lower electronic states (97 atoms): 54 s on 16 vCPUs (AMD EPYC).", "HSE06-D3(BJ) single point in our DFT code, with a search for lower electronic states (97 atoms): 18 s on one H200.", "ωB97M-V single point in our DFT code, with a search for lower electronic states (97 atoms): 43 s on one H200.", "rev-vdW-DF2 single points on 4 structures in our DFT code, with a search for lower electronic states (97 atoms): 192 s on 16 vCPUs (AMD EPYC).", "RPBE single points on 4 structures in our DFT code, with a search for lower electronic states (97 atoms): 207 s on 16 vCPUs (AMD EPYC).", "HSE06-D3(BJ) single points on 4 structures in our DFT code, with a search for lower electronic states (97 atoms): 66 s on one H200.", "ωB97M-V single points on 4 structures in our DFT code, with a search for lower electronic states (97 atoms): 178 s on one H200.", "r²SCAN+rVV10 force constants by finite differences in our DFT code, 5 runs (97 atoms): 374 to 516 s each on 16 vCPUs (AMD EPYC)."]}